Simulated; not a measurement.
{"material": "amorphous Ge₄₁As₂₈Te₃₁", "nominal_atomic_percent": {"As": 28.0, "Ge": 41.0, "Te": 31.0}, "how_its_cells_were_made": "A learned potential (a NEP) cooled 6 melts of about 100 atoms (starting temperature 1200 K) at 0.7 K/ps, under 0.3 GPa, and another, PET-MAD, annealed them. VASP, in r²SCAN+rVV10 without spin, then relaxed each glass's atoms and volume at 0 K. The melts were cooled under a load, which was chosen to bring six trial glasses near their measured densities. So fast a quench leaves more disorder than a real glass has, and the composition may really crystallise or unmix.", "cell": "Number 1 of 6. One cell's values scatter about the glass's.", "atoms_in_the_cell": {"As": 28, "Ge": 41, "Te": 31}, "structure": {"method": "A learned potential's quench, last relaxed in r²SCAN+rVV10 by our DFT code.", "cubic_cell_side_angstrom": 14.023, "positions_angstrom": {"As": [[5.73, 12.9, 1.73], [6.62, 4.89, 10.14], [7.05, 12.34, 7.2], [2.05, 12.41, 12.19], [12.62, 7.37, 7.39], [10.82, 8.74, 8.38], [1.03, 7.28, 10.93], [11.34, 3.62, 6.12], [0.13, 12.02, 5.35], [8.86, 7.09, 7.98], [3.69, 13.26, 10.6], [6.87, 13.28, 13.59], [13.83, 1.08, 10.22], [13.11, 0.15, 8.0], [10.72, 4.38, 2.64], [12.58, 8.49, 3.27], [10.44, 1.38, 0.98], [7.99, 4.67, 0.19], [10.83, 10.66, 6.81], [8.07, 2.18, 0.57], [11.73, 6.46, 13.36], [11.35, 2.08, 3.21], [11.9, 5.11, 8.13], [7.71, 2.42, 3.14], [3.46, 4.87, 5.38], [8.82, 0.46, 4.1], [12.49, 4.93, 4.36], [5.02, 10.09, 4.5]], "Ge": [[10.53, 13.02, 0.19], [6.07, 4.77, 12.61], [5.72, 1.18, 2.6], [3.76, 12.2, 4.93], [4.39, 9.07, 6.8], [10.51, 9.85, 2.95], [4.7, 6.49, 6.76], [1.1, 5.69, 5.65], [9.27, 7.5, 5.56], [9.16, 11.22, 1.34], [2.31, 1.28, 10.26], [8.24, 9.16, 13.86], [13.77, 1.93, 2.57], [2.82, 10.09, 12.54], [4.85, 0.34, 12.54], [0.63, 8.91, 12.76], [0.35, 9.7, 4.48], [9.35, 12.1, 8.17], [2.37, 6.18, 12.81], [5.81, 2.74, 9.13], [5.44, 8.3, 10.5], [9.65, 5.37, 12.48], [8.51, 1.79, 11.84], [1.74, 12.61, 3.51], [9.27, 9.85, 5.1], [4.78, 6.94, 12.67], [0.02, 13.54, 1.93], [13.36, 2.34, 6.77], [7.8, 12.51, 3.01], [9.3, 11.3, 10.62], [5.59, 5.74, 2.18], [4.12, 10.58, 0.75], [6.95, 5.52, 6.78], [12.29, 4.55, 0.77], [11.21, 9.51, 11.0], [13.76, 12.93, 11.45], [12.95, 12.66, 13.84], [4.62, 2.79, 13.08], [7.25, 0.43, 5.98], [11.66, 7.11, 5.11], [7.2, 11.15, 5.03]], "Te": [[0.47, 4.41, 8.16], [3.5, 6.68, 3.48], [6.83, 11.14, 11.78], [1.67, 8.38, 6.31], [7.53, 2.85, 7.14], [3.29, 9.81, 9.93], [12.06, 2.4, 13.27], [8.5, 7.49, 11.52], [4.77, 0.67, 5.02], [4.0, 2.9, 1.66], [2.31, 3.33, 12.0], [13.07, 5.58, 11.27], [12.09, 12.62, 3.49], [6.75, 0.56, 10.19], [9.48, 7.61, 1.75], [4.21, 6.06, 9.41], [7.75, 5.82, 4.27], [10.25, 13.65, 11.58], [13.16, 11.04, 9.78], [10.48, 0.49, 8.03], [9.59, 3.73, 10.37], [1.03, 1.76, 4.89], [0.68, 4.18, 1.61], [7.09, 9.03, 8.22], [3.41, 2.28, 8.06], [12.36, 10.11, 13.72], [2.63, 13.92, 0.22], [2.43, 12.16, 7.11], [5.67, 8.24, 0.82], [1.73, 10.3, 2.14], [0.96, 7.31, 0.78]]}}, "density": {"method": "The volume that VASP's r²SCAN+rVV10 gave after the learned potential's quench.", "known_error": "It was about 4% under the measured density in 32 chalcogenide glasses and films.", "g_per_cm3": 5.44}, "thermal_conductivity": {"method": "Calculated by the harmonic theory of Allen and Feldman, in r²SCAN+rVV10 without spin, by our plane-wave PAW DFT code. That relaxed the cell's atoms again at its volume, to 0.003 eV/Å, and found its force constants by perturbation theory, at 300 eV and Γ. They were interpolated to 4×4×4 wavevectors. The long-ranged forces of the Born charges are left out in this cell, where the filled and empty levels at that k-point, which may be a defect's, lie within 0.5 eV, and the levels there are smeared by 0.05 eV. A mode's diffusivity sums its couplings to the others by the heat flux, and we gave that sum's delta function a Gaussian's standard deviation of 0.4 meV, which is four spacings of the lower half of the modes. The modes have Bose–Einstein statistics, and the structure is frozen at every temperature. Anharmonicity, the long free paths of sound waves, any electrons' heat and a film's interfaces are left out.", "known_error": "It usually reads low, and it failed its check on changes. For about 35 chalcogenide glasses and films at room temperature, it gave a median of about 0.75 of the measured value, and 0.6 to 1.15 for eight in ten. Most bulk selenides read about 0.7, as did Ge₂Sb₂Te₅, the best-measured film, while one laboratory's films and two Te-rich glasses mostly read high. It followed the changes among bulk Ge–Ga–Se glasses, but among like tellurides it did worse than assuming none. Other temperatures are unchecked, and many such glasses soften or crystallise below 600 K.", "at_300_k_w_per_m_k": 0.189, "along_x_y_and_z_at_300_k_w_per_m_k": [0.188, 0.193, 0.186], "by_temperature_w_per_m_k": {"100 K": 0.171, "150 K": 0.182, "200 K": 0.186, "250 K": 0.188, "300 K": 0.189, "400 K": 0.19, "500 K": 0.191, "600 K": 0.191}}, "run_times": ["r²SCAN+rVV10 relaxation, perturbation theory and Allen–Feldman sums in our DFT code (100 atoms): 922 s on 16 vCPUs (AMD EPYC)."]}